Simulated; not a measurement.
{"title": "S in place of Si, by its depth in Cl-covered Si(110)", "sort": "surface segregation", "process": "epitaxy on Si from the vapour, or its doping, pretreatment or contamination", "equation": "S (deep) + Si (shallow) → S (shallow) + Si (deep)", "surface": "Cl-covered Si(110): unreconstructed. Each dangling bond bears Cl. That layer is crowded, so taking an atom from it also relieves strain.", "series": [{"series": "surface segregation, as the dopant changes (crystal: Si; face: (110); cover: Cl)", "what_changes": "the dopant", "here": "S"}, {"series": "surface segregation, as the face changes (dopant: S; crystal: Si; cover: Cl)", "what_changes": "the face", "here": "(110)"}, {"series": "surface segregation, as the cover changes (dopant: S; crystal: Si; face: (110))", "what_changes": "the cover", "here": "Cl"}, {"series": "surface segregation, as the crystal changes (dopant: S; face: (110); cover: Cl)", "what_changes": "the crystal", "here": "Si"}], "method": {"slab": "The slab has 9 atomic layers, and was built at the bulk's r²SCAN+rVV10 lattice constants. Its lowest layer is held, as is the underside's ending of H. The top's reconstruction and cover were chosen, and weren't tested against others. The dopant was relaxed from the lattice's sites, and from those with four neighbours in the lattice also with one bond stretched. No other form, such as an interstitial, was searched for. For this record DFT relaxed all but the 24 held atoms of the slab's 132 (Si₁₀₇H₁₂SCl₁₂), in a periodic cell of 11.53 by 10.87 Å at 90° (1.25 nm²) that is 30 Å high.", "dft": "Plane-wave PAW DFT in our DFT code, with a cutoff of 510 eV (around which the plane waves fade out), a 2×2 mesh of k-points shifted from Γ by 0.5 and 0.5 of a step, Gaussian smearing of 0.02 eV and a dipole correction. Each gas is one molecule in a box, at the same cutoff. Structures were converged on r²SCAN+rVV10's own forces, to 0.03 eV/Å unless a doubt says otherwise, by our optimiser, in which a learned potential only chooses the next point. Each energy is then a single point with a search for lower electronic states, magnetic ones included. The values in HSE06-D3(BJ), rev-vdW-DF2 and RPBE are such single points on r²SCAN+rVV10's structures, and not those methods' own minima or saddles. RPBE has no dispersion term, so can put a state that dispersion binds, as it does a large adsorbed molecule, far too high.", "search": "Each slab was relaxed by DFT from the built lattice, with no search for rebuilt forms, so a lower form may exist."}, "known_errors": ["This sort of step missed our check against measurements. Against 6 measured segregation enthalpies on Si(001) and Ge(001), r²SCAN+rVV10 was off by 0.29 eV on average (53% of their mean size), and too low in 4. On the same structures the error was 0.30 eV (53%) in HSE06-D3(BJ), 0.26 eV (47%) in rev-vdW-DF2, 0.28 eV (51%) in RPBE. Of 9 differences over 0.3 eV between those cases, r²SCAN+rVV10 had the right sign in 8, and was off by 0.39 eV (72%) on average. The references are all one laboratory's, from growth that may not have reached equilibrium, and no compound was checked.", "On our structures, mostly of non-metals, VASP's single points repeated 133 of r²SCAN+rVV10's barriers to 0.008 eV on average (1% of their mean size), and 159 reaction energies to 0.012 eV (1%). A finer k-mesh moved such values by under 0.01 eV on average (under 1%), and by 0.17 eV at most.", "Segregation energies can depend more on the k-mesh than that average, where the dopant gives a carrier. A dopant can also give its carrier to the surface's own states, and its energy then needn't have levelled off by the deep reference's layer.", "Energies are electronic ones, extrapolated to no smearing, with no zero-point, thermal or entropy terms and no spin–orbit coupling. They hold for this slab and coverage, and the slab's size wasn't varied for this case."], "doubts": ["Some of these results are doubtful; see the notes after them."], "values": [{"quantity": "segregation energy to the top atomic layer, with further reactions", "definition": "The neutral slab's energy with the S atom there, less that with it in the sixth atomic layer, so it's negative where the shallower site is favoured. There is one S atom to 125 Å² of the face, so neither state is the dilute bulk's. In a covered site the S atom starts bonded to that site's Cl. It isn't that of the equation as written, since other bonds have changed too (in the state “S in the top atomic layer”, S5–Cl131 parted).", "eV": {"r²SCAN+rVV10": -0.53, "HSE06-D3(BJ)": -0.49, "rev-vdW-DF2": -0.51, "RPBE": -0.63}, "agreement": "The slab's 3 methods with dispersion agree on the sign, and span 0.04 eV, or 8% of r²SCAN+rVV10's value. RPBE, without dispersion, has the same sign as r²SCAN+rVV10."}, {"quantity": "segregation energy to the second atomic layer", "definition": "The neutral slab's energy with the S atom there, less that with it in the sixth atomic layer, so it's negative where the shallower site is favoured. There is one S atom to 125 Å² of the face, so neither state is the dilute bulk's. In a covered site the S atom starts bonded to that site's Cl.", "eV": {"r²SCAN+rVV10": -0.12, "HSE06-D3(BJ)": -0.15, "rev-vdW-DF2": -0.23, "RPBE": -0.31}, "agreement": "The slab's 3 methods with dispersion agree on the sign, and span 0.11 eV, or 92% of r²SCAN+rVV10's value. RPBE, without dispersion, has the same sign as r²SCAN+rVV10."}, {"quantity": "segregation energy to the third atomic layer", "definition": "As for the value before, at this site.", "eV": {"r²SCAN+rVV10": 0.0, "HSE06-D3(BJ)": 0.01, "rev-vdW-DF2": -0.02, "RPBE": -0.09}, "agreement": "The slab's 3 methods with dispersion lie on both sides of zero, and span 0.03 eV."}, {"quantity": "segregation energy to the fourth atomic layer", "definition": "As for the value before, at this site.", "eV": {"r²SCAN+rVV10": -0.02, "HSE06-D3(BJ)": 0.0, "rev-vdW-DF2": -0.03, "RPBE": -0.04}, "agreement": "The slab's 3 methods with dispersion span 0.03 eV."}, {"quantity": "segregation energy to the top atomic layer, with that site's Cl gone to the gas as ½ Cl₂", "definition": "The energy of the slab with a bare S atom in its top layer and of half a Cl₂ molecule, less that of the wholly covered slab with the S atom in the sixth atomic layer.", "eV": {"r²SCAN+rVV10": -0.28, "HSE06-D3(BJ)": -0.41, "rev-vdW-DF2": -0.22, "RPBE": -0.87}, "agreement": "The slab's 3 methods with dispersion agree on the sign, and span 0.19 eV, or 68% of r²SCAN+rVV10's value. RPBE, without dispersion, has the same sign as r²SCAN+rVV10."}], "notes": ["HSE06-D3(BJ)'s values are less sure, since the program warned of the state “S in the second atomic layer”, the state “S in the third atomic layer”, the state “S in the fourth atomic layer” and the state “S in the top atomic layer, without that site's Cl” (dispersion reference change, gap may close)."], "states": {"about": "All of these are r²SCAN+rVV10's, unless a key names another method. An atom's number is its place in the cell, and a bonded neighbour is any atom within about 1.3 times the sum of the covalent radii, which at a saddle can be a mere contact. Bader's charges are left out where their basins were doubtful, and on a slab with covalent bonds between like atoms, where their signs can mislead. Löwdin's are on another scale, and are too positive by the electrons that their orbitals miss, as their mean shows. Atoms' moments are Hirshfeld's. A slab's gap and edges are those of the whole thin slab at its k-points, surface states and underside included, so they aren't the material's own. Those points omit Γ, so they can overstate even the slab's gap, and serve only to compare states. Where a molecule has no bound empty level, its LUMO is a state of its box. The dipole is the whole cell's, and is positive where its positive end is on top.", "each": [{"state": "S in the top atomic layer", "formula": "Si₁₀₇H₁₂SCl₁₂", "forms_relaxed_by_dft": 1, "bonded_neighbours_Å": {"S5": "Si3 2.30, Si2 2.30, Si17 2.33"}, "loewdin_charges_e": {"S5": 0.08, "mean of all atoms": 0.04}, "gap_eV": {"r²SCAN+rVV10": 1.02, "HSE06-D3(BJ)": 1.39}, "band_edges_from_the_vacuum_eV": {"r²SCAN+rVV10": {"highest_filled": -6.39, "lowest_empty": -5.38}, "HSE06-D3(BJ)": {"highest_filled": -6.74, "lowest_empty": -5.35}}, "dipole_e_Å": -1.29, "positions_Å": "Si2 3.94 1.50 22.45; Si3 7.59 1.50 22.45; S5 5.77 2.89 22.64; Si17 5.77 3.95 20.57"}, {"state": "S in the second atomic layer", "formula": "Si₁₀₇H₁₂SCl₁₂", "forms_relaxed_by_dft": 2, "bonded_neighbours_Å": {"S17": "Si29 2.26, Si21 2.32, Si20 2.32"}, "loewdin_charges_e": {"S17": -0.04, "mean of all atoms": 0.04}, "gap_eV": {"r²SCAN+rVV10": 0.53, "HSE06-D3(BJ)": 0.85}, "band_edges_from_the_vacuum_eV": {"r²SCAN+rVV10": {"highest_filled": -5.72, "lowest_empty": -5.19}, "HSE06-D3(BJ)": {"highest_filled": -5.98, "lowest_empty": -5.14}}, "dipole_e_Å": -1.1, "positions_Å": "S17 5.77 4.01 20.42; Si20 3.88 5.35 20.57; Si21 7.65 5.35 20.57; Si29 5.77 2.73 18.55"}, {"state": "S in the third atomic layer", "formula": "Si₁₀₇H₁₂SCl₁₂", "forms_relaxed_by_dft": 2, "bonded_neighbours_Å": {"S29": "Si41 2.32, Si27 2.33, Si26 2.33"}, "loewdin_charges_e": {"S29": -0.09, "mean of all atoms": 0.04}, "gap_eV": {"r²SCAN+rVV10": 0.4, "HSE06-D3(BJ)": 0.6}, "band_edges_from_the_vacuum_eV": {"r²SCAN+rVV10": {"highest_filled": -5.49, "lowest_empty": -5.09}, "HSE06-D3(BJ)": {"highest_filled": -5.64, "lowest_empty": -5.04}}, "dipole_e_Å": -1.02, "positions_Å": "Si26 3.83 1.36 18.67; Si27 7.70 1.36 18.67; S29 5.77 2.67 18.54; Si41 5.77 4.07 16.68"}, {"state": "S in the fourth atomic layer", "formula": "Si₁₀₇H₁₂SCl₁₂", "forms_relaxed_by_dft": 2, "bonded_neighbours_Å": {"S41": "Si45 2.39, Si44 2.39, Si53 2.39, Si29 2.74"}, "loewdin_charges_e": {"S41": -0.11, "mean of all atoms": 0.04}, "gap_eV": {"r²SCAN+rVV10": 0.45, "HSE06-D3(BJ)": 0.61}, "band_edges_from_the_vacuum_eV": {"r²SCAN+rVV10": {"highest_filled": -5.34, "lowest_empty": -4.89}, "HSE06-D3(BJ)": {"highest_filled": -5.44, "lowest_empty": -4.83}}, "dipole_e_Å": -0.92, "positions_Å": "Si29 5.77 2.54 19.01; S41 5.77 4.09 16.75; Si44 3.80 5.46 16.76; Si45 7.73 5.46 16.76; Si53 5.77 2.70 14.81"}, {"state": "S in the sixth atomic layer", "formula": "Si₁₀₇H₁₂SCl₁₂", "forms_relaxed_by_dft": 2, "bonded_neighbours_Å": {"S65": "Si77 2.44, Si69 2.46, Si68 2.46, Si53 2.50"}, "loewdin_charges_e": {"S65": -0.11, "mean of all atoms": 0.05}, "gap_eV": {"r²SCAN+rVV10": 0.46, "HSE06-D3(BJ)": 0.62}, "band_edges_from_the_vacuum_eV": {"r²SCAN+rVV10": {"highest_filled": -5.29, "lowest_empty": -4.83}, "HSE06-D3(BJ)": {"highest_filled": -5.35, "lowest_empty": -4.73}}, "dipole_e_Å": -0.9, "positions_Å": "Si53 5.77 2.62 15.01; S65 5.77 4.07 12.96; Si68 3.76 5.49 12.96; Si69 7.77 5.49 12.96; Si77 5.77 2.66 10.97"}, {"state": "S in the top atomic layer, without that site's Cl", "formula": "Si₁₀₇H₁₂SCl₁₁", "forms_relaxed_by_dft": 1, "bonded_neighbours_Å": {"S5": "Si17 2.23, Si2 2.30, Si3 2.31"}, "loewdin_charges_e": {"S5": -0.11, "mean of all atoms": 0.04}, "moments_muB": {"cell": 1.0}, "gap_eV": {"r²SCAN+rVV10": 0.1, "HSE06-D3(BJ)": 0.16}, "band_edges_from_the_vacuum_eV": {"HSE06-D3(BJ)": {"highest_filled": -4.6, "lowest_empty": -4.44}}, "dipole_e_Å": -0.63, "positions_Å": "Si2 3.88 1.55 22.43; Si3 7.65 1.55 22.42; S5 5.76 2.87 22.38; Si17 5.76 4.07 20.50"}, {"state": "Cl₂ in the gas", "formula": "Cl₂", "bonded_neighbours_Å": {"Cl1": "Cl2 1.99"}, "loewdin_charges_e": {"Cl1": 0.05, "mean of all atoms": 0.05}, "homo_lumo_gap_eV": {"r²SCAN+rVV10": 3.47, "HSE06-D3(BJ)": 4.75}}]}, "notes_on_the_results": {"doubts": ["As DFT relaxed the state “S in the sixth atomic layer”, Si53–S65 formed.", "In the state “S in the top atomic layer”, S5–Cl131 has opened to 2.64 Å, so the dopant doesn't have all of that site's bonds.", "In the state “S in the third atomic layer”, Si17–S29 has opened to 2.91 Å, so the dopant doesn't have all of that site's bonds."]}, "run_times": ["r²SCAN+rVV10 relaxation in our DFT code, with the learned potential PET-MAD choosing the steps, 10 runs (131 to 132 atoms): 90 to 278 s each on 16 vCPUs (AMD EPYC, Intel Xeon).", "r²SCAN+rVV10 single point in our DFT code, with a search for lower electronic states, 10 runs (131 to 132 atoms): 128 to 583 s each on 16 vCPUs (AMD EPYC, AMD EPYC 9755, Intel Xeon).", "r²SCAN+rVV10 relaxation of a molecule in our DFT code, with the learned potential PET-MAD choosing the steps (2 atoms): 25 s on 8 vCPUs (AMD EPYC).", "r²SCAN+rVV10 single point of a molecule in our DFT code, with a search for lower electronic states (2 atoms): 19 s on 8 vCPUs (AMD EPYC).", "rev-vdW-DF2 single point in our DFT code, with a search for lower electronic states, 6 runs (131 to 132 atoms): 164 to 399 s each on 16 vCPUs (AMD EPYC, AMD EPYC 9755, Intel Xeon).", "RPBE single point in our DFT code, with a search for lower electronic states, 6 runs (131 to 132 atoms): 94 to 278 s each on 16 vCPUs (AMD EPYC, AMD EPYC 9755).", "HSE06-D3(BJ) single point in our DFT code, with a search for lower electronic states, 6 runs (131 to 132 atoms): 557 to 1,405 s each on 16 vCPUs (AMD EPYC, Intel Xeon).", "rev-vdW-DF2 single point of a molecule in our DFT code, with a search for lower electronic states (2 atoms): 15 s on 8 vCPUs (Intel Xeon).", "RPBE single point of a molecule in our DFT code, with a search for lower electronic states (2 atoms): 8 s on 8 vCPUs (Intel Xeon).", "HSE06-D3(BJ) single point of a molecule in our DFT code, with a search for lower electronic states (2 atoms): 13 s on 8 vCPUs (Intel Xeon).", "ωB97M-V single point of a molecule in our DFT code, with a search for lower electronic states (2 atoms): 32 s on 8 vCPUs (Intel Xeon)."]}